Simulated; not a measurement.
{"kind": "a ferroelectric domain wall in a random alloy", "material": "Ga₀.₅₆₅Sc₀.₄₃₅N", "phase": "wurtzite (P6₃mc), whose non-polar parent has flat hexagonal layers. That phase is assumed, and needn't be the stable one, nor switch in practice", "condition": "on its own relaxed lattice", "wall": "180° wall on (10-10), the zigzag inversion boundary IDB*", "method": "Plane-wave PAW DFT at 0 K, with no applied field and no zero-point energy, in the DFT code, whose builds are named with the runs below. The main method is r²SCAN+rVV10, on whose forces the structures were relaxed. The periodic cell has 216 sites and two walls, and is 26 Å long. It holds one random arrangement (number 1), with the guests spread evenly over the planes, and its lattice is the single domain's, relaxed in the host's shape. The wall's energy is the mean of four walls, from two cells in which the domains have changed places, so that the alloy's local preference for either domain cancels. One wall was then put at four places, 2.9 Å apart, which climbing elastic bands join, with the wall held flat, so that all the rows of atoms in one plane reverse together. A wall that moves row by row meets lower barriers. The learned potential PET-MAD proposed starts and steps. It relaxed 6 shaken copies of each single domain, 11 of each place of the wall and several starting paths for each band, and DFT tried the lowest. A copy of a single domain in which a row had reversed wasn't counted, though in a rich alloy one can be lower. The values in r²SCAN, PBEsol, LDA and HSE06 are single points on the main method's structures, stretched as each one's lattice of the pure host is, which tend to agree better than separate relaxations would. In a rich alloy the pure host's stretch leaves the other methods under stress. The DFT code's energies are on a shifted 2×2×1 k-mesh, at a cutoff of 540 eV (510 in HSE06). Its search for lower electronic states was on for each of those points, which were closed shells, without spin.", "numerical_checks": "One arrangement in a small cell is only a sample. Along one series of AlScN the wall's energy strayed from a smooth trend by up to about 20%. Barriers hold only for the cell that is named, since in AlN eight lone defects' effects on one changed by 100% of their mean size, on average, in a cell of twice the area.", "series": ["The 180° wall on (10-10), the zigzag inversion boundary IDB*, in GaN alloyed with Sc, in arrangement 1, changing the share of its Ga that is replaced", "The 180° wall on (10-10), the zigzag inversion boundary IDB*, in GaN with about 44% of its Ga replaced, in arrangement 1, changing the guests"], "lab_check": "No measured barrier or binding energy was found, nor any directly measured wall energy, so those are unchecked. The main method met five of six marks on walls' structure and gap, which were set beforehand. At GaN's (10-10) wall one domain's Ga layers lie 7.5 pm along c from the other's N layers, against a measured 8 ± 1 (7% less), and the wall expands by 4.7 pm, against 0 ± 4, which is the miss (1.7% of the planes' spacing; Labat et al., doi:10.1021/acsnano.5b03857). That plane is lower than (11-20), as is seen. The gap there is unchanged within 0.4%, where luminescence suggests a fall of 0.55% (arXiv:1607.04036). That met its mark only barely, so small changes of a gap shouldn't be trusted. In GaN with 31% Sc, the steps between facing columns are 2% larger for the metals, and 15% smaller for N, than those imaged in a film that its authors modelled at that share (arXiv:2312.08645).", "wall_energy_mJ_per_m2": {"r²SCAN+rVV10": 212, "r²SCAN": 201, "PBEsol": 191, "LDA": 207, "HSE06": 193}, "mean_barrier_of_the_three_steps_in_both_directions_mJ_per_m2": {"r²SCAN+rVV10": 241, "r²SCAN": 240, "PBEsol": 224, "LDA": 238, "HSE06": 240}, "agreement": "The methods agree on the sign of the wall's energy, and span 10% of the largest value. The methods agree on the sign of the mean barrier to one step of the wall, and span 7% of the largest value.", "frame": "The wall lies in the xy plane, with the domain A above it and B below, and a step moves it upwards, so that B grows. From the non-polar parent, A's cations are shifted against its anions towards +x, and B's towards −x, and at a 90° wall both towards +z as well. A row is a line of atoms along x.", "steps": [{"band": 1, "cations_in_the_rows_that_reverse": {"Sc": 5, "Ga": 7}, "barrier_upwards_and_downwards_eV": {"r²SCAN+rVV10": [1.525, 1.563], "r²SCAN": [1.534, 1.565], "PBEsol": [1.42, 1.465], "LDA": [1.456, 1.522], "HSE06": [1.536, 1.564]}}, {"band": 2, "cations_in_the_rows_that_reverse": {"Ga": 6, "Sc": 6}, "barrier_upwards_and_downwards_eV": {"r²SCAN+rVV10": [1.718, 1.521], "r²SCAN": [1.724, 1.531], "PBEsol": [1.622, 1.433], "LDA": [1.686, 1.49], "HSE06": [1.718, 1.54]}}, {"band": 3, "cations_in_the_rows_that_reverse": {"Ga": 7, "Sc": 5}, "barrier_upwards_and_downwards_eV": {"r²SCAN+rVV10": [1.472, 1.508], "r²SCAN": [1.461, 1.491], "PBEsol": [1.353, 1.394], "LDA": [1.438, 1.487], "HSE06": [1.461, 1.484]}}], "in_r²SCAN+rVV10": {"lattice_Å": {"a": 3.347, "c": 5.145}, "shift_between_the_domains_as_a_share_of_the_pure_host's": 0.86, "wall's_area_in_the_cell_Å2": 103.3, "pure_host's_wall_energy_mJ_per_m2": 343, "bonds_and_charges": {"about": "An ion's neighbours are the counter-ions within 1.27 times the mean of its three shortest bonds.", "in_a_single_domain": {"Ga": {"ions_by_number_of_neighbours": {"4": 61}, "shortest_mean_longest_bond_Å": [1.909, 1.965, 2.031], "least_and_most_Bader_charge": [1.61, 1.65]}, "N": {"least_and_most_Bader_charge": [-1.84, -1.65]}, "Sc": {"ions_by_number_of_neighbours": {"4": 45, "5": 2}, "shortest_mean_longest_bond_Å": [2.028, 2.09, 2.658], "least_and_most_Bader_charge": [1.87, 1.92]}}, "within_2.9_Å_of_the_walls": {"Ga": {"ions_by_number_of_neighbours": {"4": 26}, "shortest_mean_longest_bond_Å": [1.887, 1.962, 2.107], "least_and_most_Bader_charge": [1.6, 1.66]}, "N": {"least_and_most_Bader_charge": [-1.84, -1.65]}, "Sc": {"ions_by_number_of_neighbours": {"4": 20, "5": 2}, "shortest_mean_longest_bond_Å": [2.03, 2.093, 2.655], "least_and_most_Bader_charge": [1.87, 1.93]}}}}, "gap_on_the_k-mesh,_which_misses_Γ,_in_a_single_domain_and_with_the_walls_eV": {"r²SCAN+rVV10": [3.6, 3.49], "HSE06": [4.4, 4.28]}, "structure_in_r²SCAN+rVV10": {"about": "The atoms within 2.9 Å of the plane where the domains were joined, in Å.", "cell": [[10.291, 0.0, 0.0], [0.0, 10.041, 0.0], [-0.078, 1.682, 26.146]], "atoms": ["Sc -0.248 6.590 -1.960", "N 2.795 6.753 -1.924", "Ga -0.371 -0.026 -1.943", "N 2.818 -0.177 -2.037", "Ga -0.354 3.396 -1.941", "N 2.924 3.339 -2.054", "Ga 4.802 6.655 -1.944", "N 7.974 6.524 -2.012", "Sc 4.924 -0.051 -1.968", "N 7.950 0.079 -1.869", "Ga 4.846 3.392 -1.987", "N 7.981 3.379 -1.965", "Ga 2.204 8.342 -1.027", "N 0.123 8.407 -0.913", "Sc 2.251 1.626 -1.143", "N 0.174 1.670 -1.215", "Sc 2.412 4.992 -0.928", "N 0.283 4.902 -0.890", "Sc 7.569 8.314 -0.952", "N 5.477 8.223 -1.058", "Ga 7.463 1.748 -1.058", "N 5.452 1.781 -1.076", "Ga 7.328 4.965 -1.053", "N 5.285 5.021 -0.986", "Ga 0.345 8.314 1.052", "N 2.383 8.266 0.926", "Sc -0.014 1.704 0.900", "N 2.112 1.717 0.886", "Ga 0.355 5.070 1.062", "N 2.313 5.102 1.125", "Sc 5.263 8.356 0.998", "N 7.382 8.462 1.121", "Sc 5.568 1.742 0.973", "N 7.788 1.704 0.951", "Ga 5.419 4.977 0.995", "N 7.409 4.898 0.905", "Sc 2.678 10.097 1.912", "N -0.187 9.925 2.016", "Sc 2.751 3.319 1.991", "N -0.222 3.492 2.024", "Ga 2.932 6.677 1.960", "N -0.275 6.707 1.943", "Ga 8.094 10.038 1.972", "N 4.747 10.154 1.880", "Ga 8.107 3.413 1.945", "N 4.832 3.395 1.904", "Sc 7.925 6.639 1.941", "N 4.913 6.566 1.995"]}, "run_times": ["r²SCAN+rVV10 relaxation of the unit cell, with starts or steps proposed by the learned potential PET-MAD, and its Berry phases (4 atoms): 25 s on 8 vCPUs (AMD EPYC).", "r²SCAN+rVV10 relaxations and elastic bands of a clean wall in the DFT code, with starts or steps proposed by the learned potential PET-MAD (36 atoms): 317 s on 8 vCPUs (AMD EPYC).", "r²SCAN+rVV10 single points, with a search for lower electronic states (36 atoms): 57 s on 8 vCPUs (AMD EPYC).", "r²SCAN+rVV10 relaxations of the alloy's two single domains, in the DFT code, with starts or steps proposed by the learned potential PET-MAD (216 atoms): 331 s on 16 vCPUs (AMD EPYC).", "r²SCAN+rVV10 relaxations of the alloy with the wall at one place, in the DFT code, with starts or steps proposed by the learned potential PET-MAD, 5 runs (216 atoms): 192 to 228 s each on 16 vCPUs (AMD EPYC).", "r²SCAN+rVV10 elastic bands of one step of the wall, in the DFT code, with starts or steps proposed by the learned potential PET-MAD, 3 runs (216 atoms): 1,160 to 1,496 s each on 16 vCPUs (AMD EPYC).", "r²SCAN+rVV10 single points, with a search for lower electronic states (216 atoms): 1,899 s on 16 vCPUs (AMD EPYC).", "r²SCAN relaxation of the unit cell, with starts or steps proposed by the learned potential PET-MAD, and its Berry phases (4 atoms): 25 s on 8 vCPUs (AMD EPYC).", "r²SCAN single points, with a search for lower electronic states (216 atoms): 2,282 s on 16 vCPUs (AMD EPYC).", "PBEsol relaxation of the unit cell, with starts or steps proposed by the learned potential PET-MAD, and its Berry phases (4 atoms): 22 s on 8 vCPUs (AMD EPYC).", "PBEsol single points, with a search for lower electronic states (216 atoms): 417 s on 16 vCPUs (AMD EPYC).", "LDA relaxation of the unit cell, with starts or steps proposed by the learned potential PET-MAD, and its Berry phases (4 atoms): 28 s on 8 vCPUs (AMD EPYC).", "LDA single points, with a search for lower electronic states (216 atoms): 400 s on 16 vCPUs (AMD EPYC).", "HSE06 relaxation of the unit cell, with starts or steps proposed by the learned potential PET-MAD (4 atoms): 28 s on 8 vCPUs (AMD EPYC).", "HSE06 single points, with a search for lower electronic states (216 atoms): 245 s on one H200."]}